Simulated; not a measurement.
{"formula": "Li2Tl(CO3)(PO4)", "space_group": "P2_1/m", "property": "orbital make-up of the electronic states", "method": {"name": "r²SCAN, with Löwdin's projections of the states", "program": "our DFT code", "known_error": "In our tests on 61 crystals, our DFT code and VASP agreed within 0.05 eV on a centre and 1 point on a share nine times in ten, but another choice of orbitals often changes a share by 10 to 60% of itself, and typically moves a centre by 0.1 eV, or by 0.3 for an early metal's d and 0.7 for a metal's p."}, "notes": ["Our DFT code projects the states on free atoms' orbitals, made orthogonal by Löwdin's method, and our own script averages over energy, so counts and shares are approximate.", "A shell's centre is the mean energy of the middle 80% of its filled states, over all its element's atoms, and its marks are the means around their 10% and 90% points. Its count includes its share of the bonds, so a formally empty shell has one too.", "What a shell has below the lowest energy that is counted, as in the 2s bands of N, O and F, is left out, so its count can be short.", "Energies are from the valence-band top, and states are counted down to −12 eV, or −17 for Tl 6s. A shell may have gaps between its marks, so its centre is a mean and needn't be a level. Weight in a distant band can pull a mark far out, and the centre too.", "The shares of the highest filled and the lowest empty state are means over any states that are degenerate with them. Those within 0.3 eV can differ, since a flatter band nearby can outweigh that state.", "The rest of the states lies in shells that aren't named, such as most elements' outer s, or in no orbital, as between the atoms. Most metals' empty p shells aren't projected on, so their neighbours' counts and shares take in part of that weight.", "These states are calculated without spin–orbit coupling, which would split Tl 6p.", "The remaining notes are on the crystal's structure and ground state.", "The gap in r²SCAN is typically 20 to 30% too narrow, by our tests."], "structure": {"cell": {"a": 4.814, "b": 6.515, "c": 9.338, "beta": 96.92}, "sites": [["Li", "4f", 0.2146, -0.0067, 0.3319], ["Tl", "2e", 0.2524, 0.25, 0.8763], ["C", "2e", 0.2581, 0.25, 0.5717], ["P", "2e", 0.7619, 0.25, 0.1094], ["O", "2e", 0.0094, 0.25, 0.606], ["O", "2e", 0.3149, 0.25, 0.4427], ["O", "2e", 0.437, 0.25, 0.1015], ["O", "2e", 0.469, 0.25, 0.6775], ["O", "2e", 0.8208, 0.25, 0.9509], ["O", "4f", 0.1159, 0.5618, 0.8064]], "relaxed_in": "r²SCAN", "starting_structure": "a calculated one from the Materials Project"}, "values": {"filled_shells": {"Tl 6s": {"electrons_per_atom": 0.8, "centre_eV": -6.25, "lower_mark_eV": -8.5, "upper_mark_eV": -3.4}, "Tl 6p": {"electrons_per_atom": 0.7, "centre_eV": -4.41, "lower_mark_eV": -7.5, "upper_mark_eV": -2.1}, "C 2p": {"electrons_per_atom": 1.4, "centre_eV": -5.83, "lower_mark_eV": -6.3, "upper_mark_eV": -5.2}, "P 3p": {"electrons_per_atom": 1.1, "centre_eV": -5.22, "lower_mark_eV": -7.4, "upper_mark_eV": -3.4}, "O 2p": {"electrons_per_atom": 4.9, "centre_eV": -3.09, "lower_mark_eV": -6.9, "upper_mark_eV": -0.7}}, "shares_within_0.3_eV_of_the_valence_band_top_percent": {"O 2p": 97, "Tl 6p": 1, "the rest": 2}, "shares_within_0.3_eV_of_the_conduction_band_bottom_percent": {"Tl 6s": 43, "O 2p": 32, "Tl 6p": 3, "the rest": 20}, "shares_of_the_highest_filled_state_percent": {"O 2p": 98, "the rest": 2}, "shares_of_the_lowest_empty_state_percent": {"Tl 6s": 43, "O 2p": 30, "Tl 6p": 3, "the rest": 25}}, "ground_state": {"method": "r²SCAN", "program": "our DFT code", "energy_above_hull_meV_per_atom": 56, "magnetic_order": "none"}, "run_times": {"this_property": ["Our DFT code, r²SCAN single point with density of states (24 atoms, 72 k-points, 648-point k-mesh for the density of states): 43 s on 16 vCPUs (Intel Xeon)."]}}